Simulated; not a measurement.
{"property": "capture of carriers at a defect's level", "host": "diamond", "formula": "C", "space_group": "Fd-3m", "defect": "B on a site of C next to N on a site of C", "symbol": "B_C–N_C", "level": "(0/-1)", "series": ["Capture at the levels of B_C–N_C in diamond", "Capture at the (0/-1) level of B_C in diamond, alone and with a neighbouring defect", "Capture at the (0/-1) level of N_C in diamond, alone and with a neighbouring defect"], "method": "Every value is calculated by DFT, and not measured, in our plane-wave PAW DFT code. Each is under its method's name: the screened hybrid HSE06; DD-r²SCAN, which is r²SCAN with a share of 1/ε∞ = 0.173 of unscreened exact exchange; the middle-range hybrid HISS; or plain r²SCAN, whose gap is too narrow. The cell has 216 sites, on r²SCAN's lattice, with a shifted 2×2×2 k-mesh and smooth cutoffs centred on 480 eV (HSE06 and HISS) and 510 eV (DD-r²SCAN and r²SCAN). Each charge's start came from a search of many sites, shapes and spins in r²SCAN and HSE06, on an earlier build. HSE06 relaxed those starts. To find two states that a downhill path joins, one charge's structure is then given the other charge and relaxed. Each method relaxed both states at those spins, and followed each along the line through the minima, with closed shells kept unpolarised. Lower electronic states were searched for at both minima's structures, and not at the other points. The points take a looser SCF tolerance than the default, which moved a test's energy by under 0.2 meV. Where the carrier leaves its orbital on the defect, the difference of the two curves is extended as a straight line. Levels have Kumagai and Oba's correction (Phys. Rev. B 89, 195205), and count from that method's own band edges. Cross-sections follow Alkauskas, Yan and Van de Walle (Phys. Rev. B 90, 075202), on each method's anharmonic curves. All take HSE06's electron–phonon coupling with the bands within 26 meV of the edge, uncorrected for the cell's charge, and a point charge's Sommerfeld factor at HSE06's harmonic mean mass. That analysis is by our own code. There is no spin–orbit coupling, dispersion term, vibrational entropy or narrowing of the gap by vibrations.", "lab_check": {"result": "This kind missed most of the marks that were set before it was compared with measurements. Only its levels passed. The figures are HSE06's, mostly for Si, Ge and GaN, and no gate oxide or silicon nitride was checked.", "levels": "Passed in HSE06 and DD-r²SCAN, and missed in the other two. 55 of 57 were found, and missed by 0.13 eV on average (10% of the gap), and by up to 0.67. DD-r²SCAN's missed by 0.13, HISS's by 0.18 and r²SCAN's by 0.28. Differences within a host missed by 0.14 eV, which is 90% of their mean size, though those over 0.2 eV had the right sign in 93% of pairs. The only three in oxides (Ga₂O₃ and ZnO) were all about 0.4 eV too shallow (34 to 71% of their depth). HSE06's gaps of GaN and AlN are 8% too narrow, and the other hybrids' 5 to 16% too wide. Oxides' gaps may be further off.", "relaxation_energies": "Missed. 20 were too large by 0.17 eV on average (53% of the measured mean), as an offset and not a factor, and the other hybrids' were larger still. In GaN about 0.07 eV of that comes from how the measured ones are defined. Changes within a host were good to 28%, and those over 0.1 eV had the right sign in 96% of pairs. Ten phonon energies were 37% too low, largely as they leave out the ions beyond the cell.", "light": "Missed. All 16 energies were too low, by 0.45 eV on average (17%; DD-r²SCAN's missed by 12% and HISS's by 11%) and by up to 1.3 in ZnO, though changes over 0.2 eV within a host all had the right sign. Ten widths in GaN were within 11% on average, but their order was unreliable.", "cross_sections": "Missed badly. 30 of 44 got a value. The 16 that release under three times their relaxation energy were off by a median factor of 10, and by up to 10⁵. The other 14 were off by a median factor of about 6,000, and by up to 10¹⁰ or more, nearly all too low, as were all 7 at attractive centres.", "barriers": "Missed. The cross-sections' own had a value for only 11, which missed by 0.02 eV on average, or as much as their size. Of the 16 classical barriers on the curves, 8 were under 0.1 eV, and the rest were 0.12 to 2.3 eV. So a high barrier or a small cross-section here doesn't show that the real capture is slow."}, "known_error": "A random sample, of 69 levels of 25 defects, was repeated in HSE06 in a cell about twice as large, at one k-point. In gaps over 2 eV the levels moved by 0.3% of the gap on average, the relaxation energies by 1.5% of their mean and the barriers by 5% of theirs. In narrower gaps those were 1.3%, 7% and 27%, the last mostly in a few cases. Cross-sections typically moved under twofold, but at worst by over 10⁵ (in Ge). By the later, fuller set of those repeats, about one in nine distances between the minima, and one in seven Huang–Rhys factors, moved by 10% or more. Searching 26 crossings in all coordinates changed their barriers by about 20% of their mean, and lowered 5 by over 0.1 eV. In a small cell, VASP's HSE06 repeated 172 sums of the two relaxation energies to 0.3% of their mean in the wider gaps, and to 0.5% in the narrower. In one more it ended in another electronic state, and was 55% higher. A barrier that rests on an extended curve is rough. Searching 61 defects again, with three times the random moves, found a lower state at 7 of their 183 stable charges (4%).", "definitions": "Q is the mass-weighted distance along the straight line from the higher charge's minimum (x = 0) to the lower's (x = 1). A charge's relaxation energy is its energy at the other's structure above its own minimum. Its phonon energy is from the cell's curvature along Q about that minimum, and its Huang–Rhys factor counts the phonons in its relaxation. A barrier on the curves is the least classical energy at which the two states meet, with the carrier at its band's edge. Tunnelling or a crossing off the line can make a real activation energy far lower, and a repulsive centre's field adds to it. Marcus's is (released − λ)²/4λ, for the mean relaxation energy λ, where the two are within twofold. A capture is inverted if it releases more than the final charge's relaxation energy. Light's energies are vertical ones, between the level and that band's edge. They're given where they lie in the gap and both charges keep the carrier on the defect, and don't show that it glows. A width is at half height, for a Gaussian. It takes one vibration along the line for all those in the cell, and so is narrower than they would give wherever soft and stiff ones both take part. A cross-section is for direct capture by many phonons alone, into one final structure, and is the coefficient over √(3kT/m), with the density-of-states mass. It leaves out capture through excited or hydrogen-like states, other vibrations, Auger capture and light, so a real one can be far larger. The carrier is taken to be in its band, though many oxides trap holes by themselves. A host's atom between the sites, with an empty site beside it, has sometimes just swung aside by about 1 Å, with its bonds whole. A small v is a vacancy.", "notes_with_values_in_HSE06_unless_they_name_another_method": ["Some of these results are doubtful; see the notes after them."], "band_gap_eV": {"HSE06": 5.3, "DD-r²SCAN": 5.59, "HISS": 6.02, "r²SCAN": 4.36}, "level_above_valence_band_eV": {"HSE06": 4.79, "DD-r²SCAN": 4.77, "HISS": 5.18, "r²SCAN": 4.09}, "distance_between_the_minima_u½Å": {"HSE06": 1.39, "DD-r²SCAN": 1.4, "HISS": 1.45, "r²SCAN": 1.36}, "longest_move_of_an_atom_Å": {"HSE06": 0.25, "DD-r²SCAN": 0.25, "HISS": 0.26, "r²SCAN": 0.24}, "states": [{"charge": 0, "net_spin_μB": 0, "structure_in_HSE06": "One N lies on a 4-fold site of C, with 3 C at 1.53 Å and 1 B at 1.60 Å. One B lies on a 4-fold site of C, with 3 C at 1.58 Å and 1 N at 1.60 Å. Those two atoms are 1.60 Å apart.", "relaxation_energy_eV": {"HSE06": 1.5, "DD-r²SCAN": 1.5, "HISS": 1.7, "r²SCAN": 1.34}, "phonon_energy_meV": {"HSE06": 109, "DD-r²SCAN": 108, "HISS": 112, "r²SCAN": 104}, "Huang_Rhys_factor": {"HSE06": 14.0, "DD-r²SCAN": 14.0, "HISS": 15.0, "r²SCAN": 13.0}}, {"charge": -1, "net_spin_μB": 1, "structure_in_HSE06": "One N lies on a 4-fold site of C, with 2 C at 1.45 Å and 1 B at 1.52 Å. One B lies on a 4-fold site of C, with 1 N at 1.52 Å and 3 C at 1.57 to 1.59 Å. Those two atoms are 1.52 Å apart.", "relaxation_is_a_rough_one_from_an_extended_curve_in": "HSE06, DD-r²SCAN, HISS and r²SCAN", "relaxation_energy_eV": {"HSE06": 1.63, "DD-r²SCAN": 1.75, "HISS": 1.81, "r²SCAN": 1.41}, "phonon_energy_meV": {"HSE06": 87, "DD-r²SCAN": 88, "HISS": 89, "r²SCAN": 86}, "Huang_Rhys_factor": {"HSE06": 19.0, "DD-r²SCAN": 20.0, "HISS": 20.0, "r²SCAN": 16.0}}], "electron_capture": {"reaction": "B_C–N_C(0) + e⁻ → B_C–N_C(-1)", "centre": "neutral", "energy_released_eV": {"HSE06": 0.5, "DD-r²SCAN": 0.81, "HISS": 0.84, "r²SCAN": 0.27}, "barrier_rests_on_an_extended_curve_in": "HSE06, DD-r²SCAN and r²SCAN", "Marcus's_barrier_eV": {"HSE06": 0.18, "DD-r²SCAN": 0.1, "HISS": 0.12, "r²SCAN": 0.22}, "absorbed_light_that_frees_the_carrier_eV": {"HSE06": 2.01, "DD-r²SCAN": 2.31, "HISS": 2.53, "r²SCAN": 1.61}, "direct_multiphonon_cross_section_at_300_K_cm²": {"HSE06": 1e-17, "DD-r²SCAN": 1.6e-16, "HISS": 4.2e-17, "r²SCAN": 1.6e-18}, "its_range_among_the_hybrids_in_decades": 1.2, "in_HSE06": {"coupling_eV_per_u½Å": 0.082, "coupling_taken_at": "B_C–N_C(-1)", "Sommerfeld_factor_at_300_K": 1.0, "coefficient_at_300_K_cm³_per_s": 1.7e-10, "cross_section_cm²": {"150 K": 8.2e-18, "450 K": 2.4e-17}, "its_activation_energy_near_300_K_eV": 0.04}}, "hole_capture": {"reaction": "B_C–N_C(-1) + h⁺ → B_C–N_C(0)", "centre": "attractive", "energy_released_eV": {"HSE06": 4.79, "DD-r²SCAN": 4.77, "HISS": 5.18, "r²SCAN": 4.09}, "barrier_on_the_curves_eV": {"HSE06": "over 2.5", "DD-r²SCAN": "over 2.5", "HISS": "over 2.5", "r²SCAN": "over 2.5"}, "Marcus's_barrier_eV": {"HSE06": 1.66, "DD-r²SCAN": 1.52, "HISS": 1.67, "r²SCAN": 1.35}, "emitted_light_eV": {"HSE06": 3.29, "DD-r²SCAN": 3.27, "HISS": 3.49, "r²SCAN": 2.75}, "its_width_at_0_K_eV": {"HSE06": 0.62, "DD-r²SCAN": 0.62, "HISS": 0.65, "r²SCAN": 0.58}, "doubts_on_the_cross_section": "In HSE06 the capture releases over three times its relaxation energy, where one vibration gives far too little, and other routes usually take over. An attractive centre often captures much faster through its hydrogen-like states.", "direct_multiphonon_cross_section_at_300_K_cm²": {"HSE06": "under 1e-24", "DD-r²SCAN": "under 1e-24", "HISS": "under 1e-24", "r²SCAN": "under 1e-24"}, "in_HSE06": {"coupling_eV_per_u½Å": 0.028, "coupling_taken_at": "B_C–N_C(-1)", "Sommerfeld_factor_at_300_K": 16.0}}, "agreement_between_methods": {"the_level_lies": {"in the gap's upper half": "HSE06, DD-r²SCAN, HISS and r²SCAN"}, "the_lower_barrier_on_the_curves_is": {"the electron's": "HSE06, DD-r²SCAN, HISS and r²SCAN"}, "the_electron's_capture_is": {"not inverted": "HSE06, DD-r²SCAN, HISS and r²SCAN"}, "the_hole's_capture_is": {"inverted": "HSE06, DD-r²SCAN, HISS and r²SCAN"}, "range_of_λ_among_the_hybrids_as_percent_of_its_mean": 11}, "atoms_in_HSE06": {"orbital_that_takes_the_carrier": "By Löwdin's projections at x = 0.5 and one k-point, which can make like atoms differ, it has 41% on C2 (mostly p) and 25% on N1 (mostly p), and 6% on the half of the atoms that is furthest from the defect.", "bonds_and_near_distances_that_change_most_Å_from_0_to_-1": ["C2–N1 1.528 → 2.007", "N1–C3 1.528 → 1.446", "C1–N1 1.528 → 1.446", "N1–B1 1.599 → 1.521", "C2–C7 1.547 → 1.481", "C2–C8 1.547 → 1.481"], "columns": "atom | place at x = 0, in Å from the defect's middle | move to x = 1, in Å | moments at x = 0 and 1, in μB", "nearest_atoms": ["N1 | 0.46 -0.46 -0.46 | -0.13 0.13 -0.14 | 0.00 0.20", "B1 | -0.46 0.46 0.46 | 0.00 0.00 -0.05 | 0.00 0.01", "C1 | -0.45 -1.33 -1.33 | -0.01 0.05 -0.03 | 0.00 0.01", "C2 | 1.33 -1.33 0.45 | 0.13 -0.13 0.16 | 0.00 0.42", "C3 | 1.33 0.45 -1.33 | -0.05 0.01 -0.03 | 0.00 0.01", "C4 | 0.46 1.36 1.36 | 0.00 -0.01 -0.01 | 0.00 0.00", "C5 | -1.36 1.36 -0.46 | -0.02 0.02 0.00 | 0.00 0.00", "C6 | -1.36 -0.46 1.36 | 0.01 0.00 -0.01 | 0.00 0.00", "C7 | 0.42 -2.21 1.34 | 0.03 -0.02 0.03 | 0.00 0.03", "C8 | 2.21 -0.42 1.34 | 0.02 -0.03 0.03 | 0.00 0.03"]}, "curves_in_HSE06": {"columns": "x | Q in u½Å | the cell's energy in eV above its own minimum, of B_C–N_C(0) | of B_C–N_C(-1). Brackets mark a point that the curve leaves out, as one charge's electrons are changing their state there or before it, and a dash one that wasn't obtained.", "points": ["-0.73 | -1.01 | 2.667 | (3.505)", "-0.58 | -0.80 | 1.455 | (2.398)", "-0.41 | -0.58 | 0.642 | (1.631)", "-0.26 | -0.36 | 0.224 | (1.237)", "0.00 | 0.00 | 0.000 | (1.002)", "0.25 | 0.35 | 0.141 | (0.858)", "0.50 | 0.70 | 0.482 | 0.449", "0.75 | 1.04 | 0.947 | 0.114", "1.00 | 1.39 | 1.500 | 0.000", "1.28 | 1.78 | 2.199 | 0.129", "1.60 | 2.23 | 3.138 | 0.577", "1.96 | 2.73 | 4.323 | 1.376", "2.35 | 3.28 | 5.838 | 2.581"]}, "host_crystal": {"primitive_cell_Å": ["0.0000 1.7799 -1.7799", "-1.7799 -1.7799 0.0000", "0.0000 1.7799 1.7799"], "supercell_matrix": [[-3, 0, 3], [-3, 0, -3], [-3, -6, -3]], "nearest_image_Å": 10.7, "means_over_directions_in_r²SCAN": {"optical_permittivity": 5.78, "static_permittivity": 5.78}, "masses_of_one_band_and_valley_in_HSE06": {"electron": {"density_of_states": 0.48, "harmonic_mean": 0.37}, "hole": {"density_of_states": 0.61, "harmonic_mean": 0.33}}}, "notes_on_the_results": {"notes_with_values_in_HSE06_unless_they_name_another_method": ["In HSE06 and DD-r²SCAN the carrier changes its orbital on the defect between the minima. The curves keep to one orbital, so barriers beyond that change are less sure."]}, "run_times": ["HSE06 relaxation and search for lower electronic states in our DFT code, 3 runs (216 atoms): 24 to 36 s each on one H100.", "HSE06 in our DFT code: both charges' relaxations, the points of both curves, and the searches for lower electronic states (216 atoms): 276 s on one H100.", "HSE06 relaxation of the perfect supercell, and band edges in the primitive cell, in our DFT code (216 atoms): 11 s on one H200.", "HSE06 electron–phonon couplings with the band edges in our DFT code (216 atoms): 142 s on one H100.", "DD-r²SCAN in our DFT code: both charges' relaxations, the points of both curves, and the searches for lower electronic states (216 atoms): 353 s on one H100.", "DD-r²SCAN relaxation of the perfect supercell, and band edges in the primitive cell, in our DFT code (216 atoms): 16 s on one H200.", "HISS in our DFT code: both charges' relaxations, the points of both curves, and the searches for lower electronic states (216 atoms): 328 s on one H100.", "HISS relaxation of the perfect supercell, and band edges in the primitive cell, in our DFT code (216 atoms): 32 s on one H200.", "r²SCAN in our DFT code: both charges' relaxations, the points of both curves, and the searches for lower electronic states (216 atoms): 1,440 s on 32 vCPUs (AMD EPYC 9755).", "r²SCAN relaxation of the perfect supercell, and band edges in the primitive cell, in our DFT code (216 atoms): 22 s on 32 vCPUs (AMD EPYC)."]}